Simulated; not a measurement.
{"formula": "Ir2ZnB", "space_group": "Cmcm", "property": "relaxed structure and formation energy", "method": {"name": "r²SCAN", "program": "our DFT code", "known_error": "On alloys and other crystals with few anions or none in our tests, it missed measured formation enthalpies by 0.05 eV per atom and volumes by 1.5% on average. Its competing phases and elements may have used any of our builds. Put on one zero, their energies agreed within 0.13 meV per atom in nine of ten, but about one magnetic run in fifty ended in another state."}, "notes": ["A learned potential took the relaxation's first steps, and DFT finished it. No distortion of lower symmetry was looked for, except any that an order of spins or orbitals brings, so the crystal may be unstable against one.", "The values with spin–orbit coupling rest on a further run, with no atom moved. All the others leave it out. In our tests on six compounds, our DFT code and VASP differed by 0.01 eV per atom on average in the coupling's effect on the formation energy.", "The hull is built from a list of measured and predicted phases of these elements, in the same method. Most of those were relaxed by a learned potential and then loosely by DFT, which in a few left the potential's cell as it was.", "In our tests the cohesive energies of 22 transition metals missed by 0.4 eV per atom on average, and a compound carries its elements' errors in proportion.", "The states at the Fermi level are averaged over about 0.1 eV.", "The formation energy is relative to fcc Ir, hcp Zn and α-rhombohedral B."], "values": {"formation_energy_eV_per_atom": -0.307, "energy_above_hull_meV_per_atom": 5, "cohesive_energy_eV_per_atom": 5.78, "band_gap_eV": 0.0, "states_at_fermi_level_per_eV_per_atom": 0.32, "unenhanced_sommerfeld_coefficient_mJ_per_K2_per_mol_of_atoms": 0.75, "density_g_per_cm3": 15.72, "volume_Å3_per_atom": 12.17, "magnetic_order": "none", "formation_energy_with_spin_orbit_eV_per_atom": -0.287, "band_gap_with_spin_orbit_eV": 0.0, "states_at_fermi_level_with_spin_orbit_per_eV_per_atom": 0.33, "dimensions_of_bonding": 3, "is_polar": false, "nearest_neighbours_Å": {"Ir–B": 2.18, "Zn–B": 2.56}, "neighbours": {"Ir": "3 B at 2.18 Å, 4 Zn (2 at 2.65 and 2 at 2.69 Å) and 6 Ir at 2.83 to 2.88 Å", "Zn": "1 B at 2.56 Å, 8 Ir (4 at 2.65 and 4 at 2.69 Å) and 4 Zn (2 at 2.84 and 2 at 2.88 Å)", "B": "6 Ir at 2.18 Å and 1 Zn at 2.56 Å"}, "lowest_mixture_of_other_formulas": [{"formula": "Ir11Zn6B5", "space_group": "Pmm2", "share_of_atoms": 0.75, "formation_energy_eV_per_atom": -0.313, "structure_is_from": "the Materials Project"}, {"formula": "Ir9Zn3B5", "space_group": "P-62m", "share_of_atoms": 0.193, "formation_energy_eV_per_atom": -0.297, "structure_is_from": "our own calculations"}, {"formula": "Ir2ZnB2", "space_group": "I4/mmm", "share_of_atoms": 0.057, "formation_energy_eV_per_atom": -0.353, "structure_is_from": "the Materials Project"}], "energy_above_that_mixture_meV_per_atom": 5}, "structure": {"cell": {"a": 2.879, "b": 11.888, "c": 5.687}, "sites": [["Ir", "8f", 0, 0.1469, 0.0016], ["Zn", "4c", 0, 0.5022, 0.25], ["B", "4c", 0, 0.2868, 0.25]], "relaxed_in": "r²SCAN", "before_relaxation": {"source": "a calculated one from the Alexandria database", "space_group": "Cmcm", "cell": {"a": 2.898, "b": 12.099, "c": 5.719}, "sites": [["Ir", "8f", 0, 0.1482, 0.0017], ["Zn", "4c", 0, 0.5022, 0.25], ["B", "4c", 0, 0.2866, 0.25]]}}, "notes_on_the_results": {"notes": ["Another structure of this formula, one from OQMD in space group P6_3/mmc, lies 17 meV per atom above the crystal.", "The relaxed crystal is itself among the listed phases, one from Alexandria.", "No lower state came from starting with parallel spins."]}, "run_times": {"relaxation_and_ground_state": ["The learned potential PET-MAD, first guess at the structure, which DFT may not use (8 atoms): 13 s on 4 vCPUs (AMD EPYC).", "Our DFT code, r²SCAN single point, 5 runs (8 atoms): from 8 s (360 k-points, light settings) to 19 s (1,120 k-points) on 4 vCPUs (AMD EPYC), summing to 69 s.", "Our DFT code, r²SCAN relaxation (8 atoms, 400 k-points, 6 steps): 9 s on 16 vCPUs (AMD EPYC).", "Our DFT code, r²SCAN single point with band energies (8 atoms, 540 k-points, bands at 382 k-points): 8 s on 16 vCPUs (AMD EPYC).", "Our DFT code, r²SCAN single point with density of states (8 atoms, 225 k-points, 1,800-point k-mesh for the density of states): 8 s on 16 vCPUs (AMD EPYC).", "Our DFT code, r²SCAN+SOC single point with density of states (8 atoms, 225 k-points, 1,800-point k-mesh for the density of states): 28 s on 16 vCPUs (AMD EPYC).", "Together these used 20 vCPU-minutes."]}}